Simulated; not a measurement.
{"formula": "MgSO4", "space_group": "Pnma", "property": "point defect", "of": {"defect": "interstitial H"}, "method": {"name": "HSE06 supercell at one k-point, with the atoms held where r²SCAN left them after a search in PBEsol, and corrected for its size", "program": "VASP 6.6.1, with our DFT code for the band gap and the permittivities, and pydefect 0.10.1 for the correction", "known_error": "Hydrogen's levels were 0.09 eV from measured ones on average in eight semiconductors, though in wide gaps it came out deep where a shallow state is also seen."}, "notes": ["Charges from +1 to −1 were calculated, in a supercell of 96 atoms whose images lie 10.9 Å apart. There, at one mean-value k-point, away from Γ, VASP relaxed eleven defect structures with PBEsol, and then, with r²SCAN, the best at each charge that the defect held. A relaxation stops, often at its first step in the second functional, once it is predicted to gain under 4 meV more in the first or 8 meV in the second, and that gain is counted. One that runs out of steps may have up to 50 meV left. The size correction (after Kumagai and Oba) uses a static permittivity of 6.6 to 9.5 by axis.", "Only its likeliest places were calculated, so a lower one may have been missed. Only the nearest neighbours are listed, so longer bonds may be left out.", "The remaining notes are on the crystal's structure and ground state.", "The gap in r²SCAN is typically 20 to 30% too narrow, by our tests."], "caution": "Some of these results are doubtful; see the notes after them.", "structure": {"cell": {"a": 8.611, "b": 6.66, "c": 4.756}, "sites": [["Mg", "4a", 0, 0, 0], ["S", "4c", 0.1788, 0.25, 0.476], ["O", "4c", 0.1244, 0.25, 0.7728], ["O", "4c", 0.3529, 0.25, 0.4613], ["O", "8d", 0.1249, 0.0674, 0.3367]], "relaxed_in": "r²SCAN", "starting_structure": "a measured one from the Crystallography Open Database"}, "values": {"host_band_gap_eV": 7.84, "stable_charges": [1, -1], "transition_levels": [{"charges": "+1/-1", "above_valence_band_eV": 4.99, "below_conduction_band_eV": 2.85}]}, "ground_state": {"method": "r²SCAN", "program": "our DFT code", "energy_above_hull_meV_per_atom": 5, "magnetic_order": "none"}, "notes_on_the_results": {"notes": ["VASP then ran HSE06 on three of the defect's structures and on the perfect cell, with the atoms held. Those are the states that were stable in r²SCAN or might become so, and the hybrid hasn't tested any other charge. The valence-band top is the perfect cell's highest level, moved by r²SCAN's step from its k-point to the true top, and the gap of 7.8 eV is HSE06's by our DFT code.", "As the Fermi level rises through the gap, the defect's charge goes from +1 to −1. (+1/−1) lies 4.99 eV above the valence-band top and 2.85 eV below the conduction-band bottom. It takes more than one electron at once (negative U), and there the charge 0 lies 0.53 eV higher.", "Counting from the valence-band top, the study from r²SCAN's energies, in the same gap, has (+1/−1) at 4.90 eV.", "At a charge of +1, it has 2 O at 1.12 to 1.35 Å. At a charge of −1, it has 1 S at 1.37 Å, and one O atom has moved 1.0 Å away from it.", "HSE06 often makes so wide a gap too narrow, by a few tenths of an eV or, in the widest, by over 2 eV, so levels may lie further from one edge or both than is given, and one just inside the true gap may be missed.", "The remaining notes are on the crystal's structure and ground state.", "The crystal lies 5 meV per atom above another structure of this formula, a measured one (COD 2300128) in space group Cmcm."]}, "run_times": {"this_property": ["Our DFT code, r²SCAN single point (24 atoms, 36 k-points): 7 s on 4 vCPUs (Intel Xeon).", "Our DFT code, HSE06 single point with band energies (24 atoms, 24 k-points, bands at 2 k-points): 49 s on 16 vCPUs (Intel Xeon).", "Our DFT code, r²SCAN single point with band energies (24 atoms, 90 k-points, bands at 4 k-points): 18 s on 4 vCPUs (Intel Xeon).", "Our DFT code, r²SCAN DFPT Γ-point phonons, permittivity and Born charges with their ground state (24 atoms, 36 k-points, further k-points of its own for the field's response): 1.9 min on 4 vCPUs (Intel Xeon 6975P-C).", "pydefect, finite-size charge corrections, 13 runs: 2 to 3 s each on 4 vCPUs (AMD EPYC), summing to 36 s.", "Its runs, timed or not, include those on the perfect crystal, and the semilocal search for the defect's structures."]}}